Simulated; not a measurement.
{"formula": "Mg2Mn2Ta2O9", "space_group": "P-3c1", "property": "effective masses", "method": {"name": "r²SCAN+U without spin–orbit coupling or phonons, as the bare bands' conductivity masses, averaged over each edge's carriers at 300 K", "program": "The DFT code and BoltzTraP2 26.3.1"}, "notes": ["A carrier's mass is the harmonic mean over directions.", "The distance to the next band is the least at one k-point, among the states within 0.1 eV of the edge.", "Spin–orbit coupling on its heavy atoms can change the masses markedly.", "The moments are held in their order, which a real crystal may have lost at 300 K. Another order, even of nearly the same energy, can halve or double a heavy mass.", "These masses can depend strongly on the U, and with the same U two codes differed by a quarter in one of our tests. Real carriers in such a crystal may hop as small polarons, which are left out.", "The remaining notes are on the crystal's structure and ground state.", "In our tests on oxides of divalent Mn or Ni, the gap in r²SCAN with a U was mostly too narrow, by up to 1.8 eV.", "r²SCAN+U can choose the wrong magnetic order, or give one to a crystal that really has none."], "caution": "Some of these results are doubtful; see the notes after them.", "values": {"electron_mass_mₑ": 1.7, "electron_masses_by_direction_mₑ": {"in the ab plane": 2.2, "along c": 1.1}, "electron_density_of_states_mass_mₑ": 1.6, "effective_density_of_conduction_states_at_300_K_per_cm3": 5.1e+19, "conduction_bottom_at": "Γ", "distance_to_the_next_conduction_band_of_its_spin_eV": 0.16, "hole_mass_mₑ": 6.5, "hole_masses_by_direction_mₑ": {"in the ab plane": 6.6, "along c": 6.4}, "hole_density_of_states_mass_mₑ": 7.3, "effective_density_of_valence_states_at_300_K_per_cm3": 4.9e+20, "valence_top_at": "K", "distance_to_the_next_valence_band_of_its_spin_eV": 0.0}, "structure": {"cell": {"a": 5.226, "c": 14.313}, "sites": [["Mg", "4d", "1/3", "2/3", 0.1907], ["Mn", "4d", "1/3", "2/3", 0.4794], ["Ta", "4c", 0, 0, 0.1456], ["O", "6f", 0.288, 0, 0.25], ["O", "12g", 0.0359, 0.3442, 0.5882]], "relaxed_in": "r²SCAN+U (U = 1.7 eV on Mn)", "starting_structure": "a calculated one from the Materials Project"}, "ground_state": {"method": "r²SCAN+U", "program": "dft", "energy_above_hull_meV_per_atom": 0, "magnetic_order": "antiferromagnetic"}, "notes_on_the_results": {"on_the_method": {"known_error": "We have no test on magnets or on bands as narrow as its holes', whose masses depend strongly on the functional and the U, and whose real carriers often hop as small polarons."}}, "run_times": {"this_property": ["r²SCAN+U single point with band energies, 6 runs (30 atoms, 144 k-points, spin-polarised): from 31 s (bands at 25 k-points) to 4.0 min (bands at 320 k-points) on 16 vCPUs (AMD EPYC), summing to 13 min.", "BoltzTraP2, band interpolation and Boltzmann transport (30 atoms, 14 bands, 387 irreducible k-points): 23 s on 4 vCPUs (AMD EPYC).", "Together these used 3.5 vCPU-hours."]}}